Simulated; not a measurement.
{"subject": "A step of wet etching: the Ge–Ge bond of Ge(GeH₃)₃–GeH₃, attacked in water by HF with H₃O⁺, with 3 further water molecules", "context": "The cluster is a free molecule that stands for one site of germanium, with no lattice to hold it. The etchant is met in acidified HF. Clusters and etchants are crossed systematically, so this needn't be a workable etch, and one step's rate isn't a film's etch rate.", "cluster_smiles": "[GeH3][Ge:1]([GeH3])([GeH3])[GeH3:2]", "etchant_smiles": "[FH:3].[OH3+]", "numbered_atoms": "1 is the centre, 2 leaves it, and 3 or an atom like it attacks. Protons on N, O, S and halogens are free to move, so the names are of the starting forms.", "total_charge": 1, "method": {"search": "A learned potential (OrbMol-v2), with a correction for the solvent that we fitted to DFT, searched at random for the complexes, intermediates and saddles, with protons passing directly or by way of the other molecules. It kept only paths on which the named etchant breaks the named bond, though a water may bind the centre too, and which leave the cluster's other bonds whole. So an attack by another of the molecules, on another bond or on a capping group may be faster. Most of that search ran on a quicker network that we taught to copy the potential, which then refined the lowest. All structures are closed shells, so no path by way of radicals, or of the solid's own electrons and holes, was searched.", "structures_and_vibrations": "B3LYP-D4 in PySCF, in a C-PCM continuum of water with SMD's radii (but at least 2 Å for metals), then converged the lowest candidates, followed each saddle downhill to both its ends by relaxations in short steps, and gave the vibrations, by differences of its forces. Its basis is def2-SVP on H to F, and def2-TZVP on heavier atoms without the main groups' f functions, with diffuse functions on N, chalcogens and halogens. Every structure, vibration and energy here is from DFT or beyond. ", "energies": "Final energies are single points by PySCF, in the def2-TZVPD basis with density fitting, in SMD's continuum of water at 25 °C, with SMD18's radii for Br and I and at least 2 Å for each metal. Elements past Kr have def2's scalar-relativistic core potentials, and there is no other relativity, no spin–orbit coupling and no counterpoise correction. The second continuum is C-PCM, with 1.2 times the van der Waals radii (1.32 Å for H, and at least 2.4 Å for metals) and no surface tensions. The values in a vacuum are on the same structures. There most ions with two or more negative charges don't bind their last electrons, which only the basis holds in.", "charges_and_bond_orders": "Charges, Wiberg's bond orders (both in intrinsic atomic orbitals) and frontier levels are ωB97M-V's in SMD. Atoms are numbered by their lines in that point's own structure, and angles are in degrees.", "free_energies": "A free energy adds to each method's energy the zero-point and thermal terms of a rigid rotor and harmonic oscillator, with Grimme's free-rotor entropy for soft modes, at 1 mol/L. Each state is the lowest arrangement that was found for it, with no symmetry number or entropy of conformers, so values are for one bond. Changes of conformer and of hydrogen bonds, the moves of protons away from an intermediate's centre or within the reactants' and products' complexes, and a metal's uptake of water are all taken to be fast.", "barriers_and_rates": "The barrier is the largest rise in free energy along the path, from the separate reactants, their complex, or any intermediate that is reached before that rise's top. B3LYP-D4, with estimated thermal terms, judges which minima off the path are so reached. But where such a minimum seemed deep enough to raise the barrier, and its way in lay within about 30 kJ/mol of that top, ωB97M-V at 25 °C settles it for all methods. Every method's barrier is along the path that is lowest by ωB97M-V, which needn't be its own lowest. Rates are Eyring's, with no tunnelling or recrossing. The continuum is that of pure water at 25 °C at every temperature, which is a rough stand-in for a hot or concentrated bath, and its own entropy is counted in the energy. Bringing molecules together costs a gas's entropy here, so a barrier from the separate reactants probably grows too fast with temperature, by roughly 15 kJ/mol in 100 K, and these rates give no reliable activation energy."}, "known_errors": "These calculations missed their check against measurements, in every method. On 31 measured rates of molecules in water, ωB97M-V's barriers are 13 kJ/mol (17%) off on average, which is over a hundredfold in rate. It orders 49 of 53 clearly different pairs of molecules' rates rightly, but its differences are about as far off as the measured ones are large. Against 19 etch rates of Si, Ge and their compounds, each taken as one site's barrier, it's 27 kJ/mol (30%) off, and orders only 16 of 21 clear pairs rightly, so it doesn't predict selectivities. Its 22 activation energies are 30 kJ/mol (51%) too low on average. No molecule tested an oxidation, fluoride's attack on Si, or any bond of Si or Ge but Si–O, and nothing tested HfO₂, ZrO₂, a low-k film or any III–V compound but AlN. For bonds of Ge, ωB97M-V rightly makes SiGe slower than Si in TMAH, but with a barrier 40 kJ/mol (46%) too high. That of Ge in H₂O₂ is 57 (83%) too high, which wrongly makes it slower than Si there, though it really etches far faster. In our own tests, three new searches in place of the one, with an earlier and less thorough way of following them up, moved 102 barriers by 4 kJ/mol (6%) on average, 13 of them by over 10, and by at most 26. Converging and vibrating the structures again in a triple-zeta basis on every atom moved 21 smaller cases' barriers by 1.2 kJ/mol (1.4%) on average, and by at most 4. The forces leave out the grid's response. Adding it, on a finer grid, moved 34 structures' free energies by 0.3 kJ/mol on average (0.4% of a typical barrier), and by at most 3.", "separate_reactants": {"about": "The zero of every level is the cluster alone at 1 mol/L, and the etchant together with its waters at 1 mol/L, each in the continuum. That leaves out the coming together of HF and H₃O⁺ from a dilute bath, whose free energy is +21 kJ/mol by ωB97M-V at 1 mol/L, from three waters round each.", "cluster": {"centre": "Ge2", "centre's_charge": -0.1, "centre's_neighbours": [{"atoms": "Ge2–Ge5", "group": "GeH₃, which leaves", "length_ang": 2.438, "bond_order": 0.98, "charge": 0.29}, {"atoms": "Ge2–Ge1", "group": "GeH₃", "length_ang": 2.438, "bond_order": 0.98, "charge": 0.29, "angle_from_the_leaving_atom": 110}, {"atoms": "Ge2–Ge3", "group": "GeH₃", "length_ang": 2.438, "bond_order": 0.98, "charge": 0.29, "angle_from_the_leaving_atom": 110}, {"atoms": "Ge2–Ge4", "group": "GeH₃", "length_ang": 2.438, "bond_order": 0.98, "charge": 0.29, "angle_from_the_leaving_atom": 109}], "highest_filled_eV": -9.221, "lowest_empty_eV": 1.117}, "etchant_with_its_waters": {"molecules": "HF + H₃O⁺ + 3 H₂O", "highest_filled_eV": -12.274, "imaginary_modes_counted_as_real_per_cm": ["30i"]}}, "mechanism": "dissociative: the bond breaks before the new group binds", "lowest_path_found": [{"point": "the reactants' complex", "molecules": "Ge₅H₁₂ + HF + H₃O⁺ + 3 H₂O", "free_energy_at_25_C_kJ_per_mol": {"ωB97M-V": 30.0, "PBE0-D3(BJ)": 26.9, "r²SCAN-D4": 31.1, "LC-ωPBE-D3(BJ)": 27.0, "ωB97M-V in C-PCM": 62.3}, "energy_without_thermal_terms_by_ωB97M-V_kJ_per_mol": -30.9, "centre": "Ge2", "centre's_charge": -0.11, "centre's_neighbours": [{"atoms": "Ge2–Ge5", "group": "GeH₃, which leaves", "length_ang": 2.443, "bond_order": 0.98, "charge": 0.29}, {"atoms": "Ge2–Ge1", "group": "GeH₃", "length_ang": 2.442, "bond_order": 0.98, "charge": 0.29, "angle_from_the_leaving_atom": 110}, {"atoms": "Ge2–Ge3", "group": "GeH₃", "length_ang": 2.442, "bond_order": 0.98, "charge": 0.28, "angle_from_the_leaving_atom": 110}, {"atoms": "Ge2–Ge4", "group": "GeH₃", "length_ang": 2.441, "bond_order": 0.98, "charge": 0.3, "angle_from_the_leaving_atom": 109}]}, {"point": "saddle 1", "what": "Between the two ends of its descents, Ge2–Ge5 breaks, H23 moves from F6 to Ge5 and H29 moves from O9 to F6.", "unstable_mode_per_cm": "1080i", "that_mode_mostly_changes": ["F6–H23", "Ge5–H23"], "free_energy_at_25_C_kJ_per_mol": {"ωB97M-V": 172.7, "PBE0-D3(BJ)": 169.4, "r²SCAN-D4": 163.6, "LC-ωPBE-D3(BJ)": 174.5, "ωB97M-V in C-PCM": 206.0}, "energy_without_thermal_terms_by_ωB97M-V_kJ_per_mol": 122.1, "centre": "Ge2", "centre's_charge": -0.0, "centre's_neighbours": [{"atoms": "Ge2–Ge5", "group": "GeH₄, which leaves", "length_ang": 2.713, "bond_order": 0.5, "charge": 0.45}, {"atoms": "Ge2–Ge1", "group": "GeH₃", "length_ang": 2.448, "bond_order": 0.95, "charge": 0.34, "angle_from_the_leaving_atom": 126}, {"atoms": "Ge2–Ge3", "group": "GeH₃", "length_ang": 2.443, "bond_order": 0.97, "charge": 0.32, "angle_from_the_leaving_atom": 99}, {"atoms": "Ge2–Ge4", "group": "GeH₃", "length_ang": 2.453, "bond_order": 0.95, "charge": 0.32, "angle_from_the_leaving_atom": 91}], "other_changing_bonds": [{"atoms": "Ge5–H23", "length_ang": 1.853, "bond_order": 0.36}, {"atoms": "F6–H23", "length_ang": 1.392, "bond_order": 0.2}, {"atoms": "O9–H29", "length_ang": 1.02, "bond_order": 0.66}], "other_imaginary_modes_counted_as_real_per_cm": ["55i"]}, {"point": "intermediate 1", "what": "an intermediate with the bond broken and nothing in its place", "molecules": "Ge₄H₉⁺ + GeH₄ + HF + 4 H₂O", "free_energy_at_25_C_kJ_per_mol": {"ωB97M-V": 118.5, "PBE0-D3(BJ)": 129.3, "r²SCAN-D4": 129.9, "LC-ωPBE-D3(BJ)": 129.2, "ωB97M-V in C-PCM": 165.1}, "energy_without_thermal_terms_by_ωB97M-V_kJ_per_mol": 68.8, "centre": "Ge2", "centre's_charge": 0.21, "centre's_neighbours": [{"atoms": "Ge2–Ge5", "group": "GeH₄, which leaves", "length_ang": 3.205, "bond_order": 0.18, "charge": 0.63}, {"atoms": "Ge2–Ge1", "group": "GeH₃", "length_ang": 2.451, "bond_order": 0.96, "charge": 0.35, "angle_from_the_leaving_atom": 111}, {"atoms": "Ge2–Ge3", "group": "GeH₃", "length_ang": 2.451, "bond_order": 0.97, "charge": 0.33, "angle_from_the_leaving_atom": 93}, {"atoms": "Ge2–Ge4", "group": "GeH₃", "length_ang": 2.449, "bond_order": 0.97, "charge": 0.34, "angle_from_the_leaving_atom": 91}]}, {"point": "saddle 2", "what": "Between the two ends of its descents, Ge2–F6 forms, H24 moves from O9 to O10 and H30 moves from F6 to O9.", "unstable_mode_per_cm": "37i", "that_mode_mostly_changes": ["Ge2–F6"], "free_energy_at_25_C_kJ_per_mol": {"ωB97M-V": 119.8, "PBE0-D3(BJ)": 131.8, "r²SCAN-D4": 129.9, "LC-ωPBE-D3(BJ)": 131.6, "ωB97M-V in C-PCM": 157.4}, "energy_without_thermal_terms_by_ωB97M-V_kJ_per_mol": 69.8, "centre": "Ge2", "centre's_charge": 0.22, "centre's_neighbours": [{"atoms": "Ge2–Ge5", "group": "GeH₄, which leaves", "length_ang": 3.253, "bond_order": 0.18, "charge": 0.63}, {"atoms": "Ge2–Ge1", "group": "GeH₃", "length_ang": 2.449, "bond_order": 0.96, "charge": 0.34, "angle_from_the_leaving_atom": 92}, {"atoms": "Ge2–Ge3", "group": "GeH₃", "length_ang": 2.45, "bond_order": 0.97, "charge": 0.34, "angle_from_the_leaving_atom": 91}, {"atoms": "Ge2–Ge4", "group": "GeH₃", "length_ang": 2.458, "bond_order": 0.96, "charge": 0.34, "angle_from_the_leaving_atom": 107}, {"atoms": "Ge2–F6", "group": "FH", "length_ang": 3.144, "bond_order": 0, "charge": -0.56, "hydrogen_bonds_accepted": 1, "angle_from_the_leaving_atom": 141}], "other_changing_bonds": [{"atoms": "F6–H30", "length_ang": 1.057, "bond_order": 0.5}, {"atoms": "O9–H30", "length_ang": 1.317, "bond_order": 0.33}]}, {"point": "the products' complex", "molecules": "Ge₄H₉F + GeH₄ + H₃O⁺ + 3 H₂O", "free_energy_at_25_C_kJ_per_mol": {"ωB97M-V": 34.7, "PBE0-D3(BJ)": 53.6, "r²SCAN-D4": 48.8, "LC-ωPBE-D3(BJ)": 43.2, "ωB97M-V in C-PCM": 56.4}, "energy_without_thermal_terms_by_ωB97M-V_kJ_per_mol": -20.4, "centre": "Ge2", "centre's_charge": 0.45, "centre's_neighbours": [{"atoms": "Ge2–Ge5", "group": "GeH₄, which leaves", "length_ang": 4.046, "bond_order": 0, "charge": 0.4}, {"atoms": "Ge2–Ge1", "group": "GeH₃", "length_ang": 2.45, "bond_order": 0.96, "charge": 0.3}, {"atoms": "Ge2–Ge3", "group": "GeH₃", "length_ang": 2.451, "bond_order": 0.96, "charge": 0.29}, {"atoms": "Ge2–Ge4", "group": "GeH₃", "length_ang": 2.453, "bond_order": 0.96, "charge": 0.28}, {"atoms": "Ge2–F6", "group": "F", "length_ang": 1.878, "bond_order": 0.52, "charge": -0.57, "hydrogen_bonds_accepted": 1}]}], "barrier": {"at_25_C_kJ_per_mol": {"ωB97M-V": 172.7, "PBE0-D3(BJ)": 169.4, "r²SCAN-D4": 163.6, "LC-ωPBE-D3(BJ)": 174.5, "ωB97M-V in C-PCM": 206.0}, "range_over_the_methods_kJ_per_mol": 42.4, "that_range_as_percent_of_ωB97M-V's_barrier": 25, "by_ωB97M-V_it_runs": "from the separate reactants to saddle 1", "its_parts_by_ωB97M-V_kJ_per_mol": {"energy_in_a_vacuum": 88.9, "the_continuum": 33.3, "zero_point_energy": -2.1, "thermal_enthalpy": 3.9, "minus_T_times_entropy": 48.7}, "the_same_rise_by_the_structures'_B3LYP-D4_kJ_per_mol": 174.6}, "rates": [{"celsius": 25, "barrier_by_ωB97M-V_kJ_per_mol": 172.7, "log10_of_the_rate_per_second_with_1_mol_per_L_of_etchant_with_its_parts_together": {"ωB97M-V": -17.5, "PBE0-D3(BJ)": -16.9, "r²SCAN-D4": -15.9, "LC-ωPBE-D3(BJ)": -17.8, "ωB97M-V in C-PCM": -23.3}}, {"celsius": 80, "barrier_by_ωB97M-V_kJ_per_mol": 182.2, "log10_of_the_rate_per_second_with_1_mol_per_L_of_etchant_with_its_parts_together": {"ωB97M-V": -14.1, "PBE0-D3(BJ)": -13.6, "r²SCAN-D4": -12.7, "LC-ωPBE-D3(BJ)": -14.3, "ωB97M-V in C-PCM": -19.0}}], "another_path": {"mechanism": "direct: no adduct of the new group was found to lie on the path", "points": ["the reactants' complex", {"point": "saddle 3", "what": "Between the two ends of its descents, Ge2–F6 forms, Ge2–Ge5 breaks, H24 moves from F6 to O9 and H28 moves from O8 to Ge5.", "unstable_mode_per_cm": "1192i", "that_mode_mostly_changes": ["O8–H28", "Ge5–H28"], "free_energy_at_25_C_kJ_per_mol": {"ωB97M-V": 180.0, "PBE0-D3(BJ)": 182.6, "r²SCAN-D4": 178.1, "LC-ωPBE-D3(BJ)": 185.8, "ωB97M-V in C-PCM": 198.8}, "energy_without_thermal_terms_by_ωB97M-V_kJ_per_mol": 135.5, "centre": "Ge2", "centre's_charge": 0.03, "centre's_neighbours": [{"atoms": "Ge2–Ge5", "group": "GeH₄, which leaves", "length_ang": 2.712, "bond_order": 0.49, "charge": 0.41}, {"atoms": "Ge2–Ge1", "group": "GeH₃", "length_ang": 2.449, "bond_order": 0.96, "charge": 0.33, "angle_from_the_leaving_atom": 108}, {"atoms": "Ge2–Ge3", "group": "GeH₃", "length_ang": 2.447, "bond_order": 0.96, "charge": 0.32, "angle_from_the_leaving_atom": 107}, {"atoms": "Ge2–Ge4", "group": "GeH₃", "length_ang": 2.461, "bond_order": 0.94, "charge": 0.32, "angle_from_the_leaving_atom": 88}], "other_changing_bonds": [{"atoms": "Ge5–H28", "length_ang": 1.856, "bond_order": 0.38}, {"atoms": "F6–H24", "length_ang": 1.0, "bond_order": 0.58}, {"atoms": "O8–H28", "length_ang": 1.492, "bond_order": 0.2}, {"atoms": "O9–H24", "length_ang": 1.453, "bond_order": 0.24}]}, "the products' complex"], "barrier_at_25_C_kJ_per_mol": {"ωB97M-V": 180.0, "PBE0-D3(BJ)": 182.6, "r²SCAN-D4": 178.1, "LC-ωPBE-D3(BJ)": 185.8, "ωB97M-V in C-PCM": 198.8}}, "net_reaction": {"about": "That bond's reaction with the neutral reagent, between separate molecules in the continuum with no explicit water, each at 1 mol/L but for water, which is pure. Against eight measured equilibria, ωB97M-V's net reactions are 28 kJ/mol (109%) too favourable for the four in which HF replaces a borate's OH, and 6 (47%) off on average for the rest. Against the NBS tables (Wagman et al., J. Phys. Chem. Ref. Data 11, Suppl. 2, 1982), ωB97M-V in SMD hydrates a lone HF 14 kJ/mol (43%) too weakly, and a water 4 kJ/mol (16%) too strongly, which by itself makes the side with HF too high.", "smiles": "F + [GeH3][Ge]([GeH3])([GeH3])[GeH3] >> [F][Ge]([GeH3])([GeH3])[GeH3] + [GeH4]", "free_energy_at_25_C_kJ_per_mol": {"ωB97M-V": -11.3, "PBE0-D3(BJ)": 4.4, "r²SCAN-D4": -10.9, "LC-ωPBE-D3(BJ)": -2.8, "ωB97M-V in C-PCM": -5.8}, "energy_without_thermal_terms_by_ωB97M-V_kJ_per_mol": 2.6}, "starts_in_the_search": 9275, "series": ["Ge–GeH₃, with H or GeH₃ on the centre, in which what changes is the number of GeH₃ groups on the centre", "Ge–GeH₃, with OH or GeH₃ on the centre, in which what changes is the number of GeH₃ groups on the centre", "Ge–GeH₃, with F or GeH₃ on the centre, in which what changes is the number of GeH₃ groups on the centre", "Ge–GeH₃, with GeH₃ or OGeH₃ on the centre, in which what changes is the number of OGeH₃ groups on the centre", "Ge(GeH₃)₃–GeH₃ with each etchant"], "structures_ang": {"the separate cluster": ["Ge 1.900 -1.438 0.512", "Ge -0.003 -0.001 0.003", "Ge -2.070 -1.262 0.287", "Ge 0.167 0.778 -2.301", "Ge 0.001 1.920 1.503", "H 1.839 -1.941 1.971", "H 1.923 -2.671 -0.418", "H 3.230 -0.673 0.327", "H -2.196 -1.788 1.734", "H -2.112 -2.474 -0.669", "H -3.300 -0.376 -0.009", "H 0.114 -0.409 -3.287", "H -0.993 1.739 -2.645", "H 1.496 1.531 -2.528", "H 1.305 2.733 1.352", "H -1.187 2.859 1.193", "H -0.115 1.471 2.976"], "the reactants' complex": ["Ge -0.643 -1.201 -2.594", "Ge 0.973 -1.526 -0.792", "Ge -0.097 -1.291 1.390", "Ge 1.875 -3.788 -0.957", "Ge 2.809 0.073 -0.992", "F -0.777 2.924 2.988", "O -0.359 2.275 -0.868", "O 0.971 2.694 1.126", "O -2.587 0.960 -0.115", "O -2.604 1.485 2.532", "H -2.075 -1.513 -2.101", "H -0.334 -2.133 -3.786", "H -0.625 0.253 -3.114", "H 0.517 -2.294 2.393", "H -1.611 -1.579 1.296", "H 0.093 0.125 1.965", "H 0.757 -4.845 -0.814", "H 2.918 -4.046 0.153", "H 2.564 -4.006 -2.322", "H 3.231 0.590 0.402", "H 4.046 -0.566 -1.660", "H 2.388 1.294 -1.840", "H -1.597 2.264 2.787", "H 0.322 2.781 1.890", "H 0.130 1.740 -1.515", "H -1.174 1.753 -0.632", "H 1.533 1.920 1.316", "H 0.373 2.472 0.199", "H -2.544 0.006 -0.302", "H -3.376 1.276 -0.584", "H -2.476 0.638 2.991", "H -2.622 1.264 1.561"], "saddle 1": ["Ge -1.099 -2.292 -1.358", "Ge 1.010 -1.056 -1.219", "Ge 1.915 -0.474 -3.413", "Ge 2.611 -2.180 0.260", "Ge 1.405 1.312 0.044", "F -1.351 0.849 -0.669", "O -0.444 -1.431 2.536", "O -2.165 2.494 2.636", "O -2.222 0.171 1.583", "O -1.778 3.435 0.119", "H -1.773 -2.372 0.021", "H -2.041 -1.638 -2.381", "H -0.725 -3.712 -1.830", "H 3.188 0.377 -3.251", "H 0.865 0.311 -4.219", "H 2.260 -1.782 -4.149", "H 2.506 -1.623 1.692", "H 4.036 -1.945 -0.274", "H 2.288 -3.686 0.262", "H 0.886 1.284 1.483", "H 2.903 1.002 -0.054", "H 1.034 2.569 -0.746", "H -0.037 0.389 -0.665", "H 0.444 -1.061 2.396", "H -0.468 -2.224 1.975", "H -2.041 2.983 1.779", "H -3.017 2.793 2.991", "H -1.514 -0.448 1.988", "H -1.904 0.400 0.641", "H -2.226 1.066 2.097", "H -1.589 2.550 -0.266", "H -0.959 3.939 -0.008"], "intermediate 1": ["Ge 0.199 0.198 3.467", "Ge 1.467 -0.815 1.631", "Ge 0.592 -2.818 0.520", "Ge 3.901 -0.550 1.701", "Ge 1.274 0.954 -1.035", "F -1.547 2.004 0.463", "O -2.102 -1.395 -1.870", "O -1.748 2.958 -2.100", "O -2.342 -0.253 0.510", "O -2.155 0.700 -3.608", "H 0.716 -0.450 4.763", "H -1.299 -0.092 3.285", "H 0.468 1.711 3.476", "H 0.745 -2.640 -1.000", "H -0.886 -3.003 0.897", "H 1.429 -4.013 1.009", "H 4.392 -1.356 2.915", "H 4.515 -1.102 0.405", "H 4.243 0.939 1.872", "H 1.279 2.458 -0.773", "H 2.627 0.352 -1.409", "H 0.075 0.381 -1.774", "H 1.001 0.411 0.500", "H -2.108 -0.651 -2.528", "H -1.225 -1.800 -1.952", "H -0.891 3.351 -2.326", "H -1.647 2.655 -1.172", "H -2.027 1.532 -3.087", "H -1.872 1.019 0.488", "H -2.221 -0.706 -0.379", "H -1.838 -0.779 1.152", "H -3.015 0.803 -4.044"], "saddle 2": ["Ge -2.619 0.145 1.798", "Ge -1.329 0.390 -0.270", "Ge 0.659 1.818 -0.373", "Ge -1.535 -1.383 -1.960", "Ge -3.216 2.847 -1.265", "F 0.593 -0.438 2.075", "O 4.205 -0.860 -0.120", "O 3.199 0.400 2.103", "O 0.576 -2.544 0.978", "O 2.094 -2.224 -1.148", "H -4.104 0.381 1.471", "H -2.125 1.169 2.831", "H -2.408 -1.291 2.304", "H 1.860 0.922 -0.700", "H 0.853 2.536 0.971", "H 0.440 2.843 -1.501", "H -0.349 -1.283 -2.935", "H -1.529 -2.745 -1.246", "H -2.863 -1.187 -2.709", "H -4.672 2.387 -1.246", "H -2.432 1.415 -1.190", "H -2.699 3.385 -2.598", "H -2.754 3.611 -0.026", "H 1.116 -2.444 0.132", "H 3.882 -0.407 0.699", "H 4.918 -1.446 0.176", "H 2.249 0.150 2.118", "H 3.196 1.356 1.940", "H -0.326 -2.767 0.698", "H 0.572 -1.379 1.594", "H 1.670 -1.638 -1.793", "H 2.879 -1.719 -0.808"], "the products' complex": ["Ge -2.489 1.339 2.530", "Ge -0.647 0.737 1.032", "Ge 0.629 2.570 0.022", "Ge -1.052 -1.240 -0.362", "Ge -3.341 2.721 -1.243", "F 0.605 0.072 2.264", "O 2.017 -2.897 -1.947", "O 2.725 -0.995 1.227", "O 2.268 -3.450 0.746", "O 2.847 -0.369 -1.227", "H -2.503 0.344 3.707", "H -3.819 1.246 1.762", "H -2.304 2.770 3.068", "H -0.191 3.871 0.053", "H 0.978 2.224 -1.439", "H 1.930 2.757 0.826", "H -0.345 -1.097 -1.722", "H -0.512 -2.479 0.376", "H -2.566 -1.404 -0.593", "H -4.739 2.079 -1.241", "H -2.279 1.609 -1.155", "H -3.128 3.509 -2.548", "H -3.194 3.660 -0.037", "H 2.548 -1.226 -1.617", "H 2.504 -3.419 -2.605", "H 1.096 -2.885 -2.257", "H 2.525 -2.008 1.120", "H 1.929 -0.578 1.663", "H 1.402 -3.724 1.089", "H 2.148 -3.384 -0.233", "H 2.190 0.289 -1.508", "H 2.769 -0.643 0.250"], "saddle 3": ["Ge -0.088 -0.051 2.571", "Ge 0.568 0.913 0.417", "Ge 1.276 -0.289 -1.594", "Ge 2.059 2.833 0.797", "Ge -1.348 2.676 -0.342", "F 2.811 -1.167 1.502", "O -1.083 -2.785 0.246", "O -2.148 -0.315 -0.428", "O 1.626 -3.134 0.642", "O -2.199 -0.128 -3.132", "H -0.177 -1.581 2.539", "H -1.461 0.544 2.941", "H 0.955 0.394 3.612", "H 0.912 0.618 -2.787", "H 2.801 -0.483 -1.544", "H 0.570 -1.642 -1.750", "H 2.119 3.739 -0.445", "H 1.581 3.641 2.016", "H 3.451 2.235 1.077", "H -0.594 3.237 -1.551", "H -1.217 3.547 0.912", "H -2.818 2.382 -0.670", "H -2.848 0.527 -3.433", "H 2.313 -1.964 1.162", "H -2.196 -0.294 -1.421", "H -1.532 -3.045 1.067", "H -1.730 -1.181 -0.193", "H -1.231 0.833 -0.165", "H 1.698 -3.874 1.265", "H 0.655 -2.993 0.510", "H -1.386 -3.426 -0.417", "H -1.340 0.235 -3.403"]}, "run_times": ["search by a learned potential (OrbMol-v2) plus a model of solvation (32 atoms): 585 s on 32 vCPUs (Intel Xeon).", "convergence of saddles, with the descents to their ends, by B3LYP-D4 in C-PCM water, in PySCF, 3 runs (32 atoms): 1,428 to 2,163 s each on 16 vCPUs (AMD EPYC, Intel Xeon).", "relaxation of the lowest candidates by B3LYP-D4 in C-PCM water, in PySCF, 3 runs (32 atoms): 852 to 1,088 s each on 16 vCPUs (AMD EPYC).", "vibrations by B3LYP-D4 in C-PCM water, in PySCF, 6 runs (32 atoms): 1,317 to 2,532 s each on 32 vCPUs (AMD EPYC, Intel Xeon).", "search by a learned potential (OrbMol-v2) plus a model of solvation, 3 runs (14 to 17 atoms): 25 to 392 s each on 16 vCPUs (AMD EPYC).", "relaxation of the lowest candidates by B3LYP-D4 in C-PCM water, in PySCF, 2 runs (14 to 17 atoms): 65 to 110 s each on 8 vCPUs (AMD EPYC).", "vibrations by B3LYP-D4 in C-PCM water, in PySCF, 2 runs (14 to 17 atoms): 234 to 482 s each on 16 vCPUs (AMD EPYC, Intel Xeon).", "relaxation of the lowest candidates by B3LYP-D4 in C-PCM water, in PySCF, 3 runs (2 to 15 atoms): 12 to 165 s each on 4 vCPUs (AMD EPYC, Intel Xeon).", "vibrations by B3LYP-D4 in C-PCM water, in PySCF, 3 runs (2 to 15 atoms): 7 to 311 s each on 4 vCPUs (AMD EPYC).", "search by a learned potential (OrbMol-v2) plus a model of solvation, 2 runs (2 to 5 atoms): 11 to 15 s each on 4 vCPUs (AMD EPYC).", "def2-TZVPD single points in PySCF, in four functionals in SMD water, and in ωB97M-V also in C-PCM and a vacuum, 6 runs (32 atoms): 927 to 1,325 s each on 8 vCPUs (AMD EPYC, Intel Xeon).", "def2-TZVPD single points in PySCF, in four functionals in SMD water, and in ωB97M-V also in C-PCM and a vacuum, 5 runs (2 to 17 atoms): 11 to 311 s each on 4 vCPUs (AMD EPYC)."]}